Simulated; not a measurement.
{"formula": "SrWO4", "space_group": "I4_1/a", "property": "the electronic and static permittivities, Born charges and optical vibrations at Γ", "method": {"name": "the dielectric response, starting from the crystal as relaxed in PBE+D3", "program": "our DFT code", "run_in": "PBE+D3", "as_run": ["Our DFT code calculated the response to a field and the vibrations at Γ by perturbation theory in PBE+D3, for the relaxed crystal."], "by_quantity": ["birefringence: PBE+D3, of the electrons alone, at long wavelengths; in size", "refractive index: PBE+D3, of the electrons alone, at long wavelengths"], "in_general": "Perturbation theory gives the electronic permittivity and, except in most magnets, the Born charges. Where it can't take the ground state's functional, another stands in. Harmonic vibrations give the ions' part. Against measurements, r²SCAN's electronic permittivity was typically 5% off (HSE06's 2%), at worst 31% high or 66% low, and the top frequency 3%. Across 120 crystals, r²SCAN's static permittivity was typically 4% off below 20, and 21% above. Our DFT code gives the electrons' response and force constants. A repeat uses VASP. Our own scripts take slopes where runs give only forces or Berry phases, impose symmetry and sum rules, find the modes, and apply Gonze and Lee's formulas."}, "notes": ["Our DFT code calculated the response to a field and the vibrations at Γ by perturbation theory in PBE+D3, for the relaxed crystal."], "values": {"electronic_permittivity": 3.52, "static_permittivity": 9.3, "refractive_index": 1.876, "birefringence": 0.012, "lowest_optical_vibration_at_Γ_in_cm⁻¹": 74, "highest_vibration_at_Γ_without_the_longitudinal_shift_in_cm⁻¹": 906, "highest_vibration_at_Γ_with_the_longitudinal_shift_in_cm⁻¹": 906}, "structure": {"origin_choice": 2, "cell": {"a": 5.441, "c": 11.982}, "sites": [["Sr", "4a", 0, 0.25, 0.125], ["W", "4b", 0, 0.25, 0.625], ["O", "16f", 0.1407, 0.0133, 0.7077]], "relaxed_in": "PBE+D3", "starting_structure": "a calculated one from the Materials Project"}, "notes_on_the_results": {"notes": ["Electronic permittivity ε∞, with the ions held: 3.50 in the plane of a and b and 3.55 along c, with a mean of 3.52. Well below the gap and above the vibrations, the mean gives a refractive index of 1.876, and the birefringence is 0.012, with the higher index for a field along c.", "Born charges in e, as means over directions: Sr +2.87, W +4.13, O −1.75 (principal values −3.12, −1.14 and −1.00).", "Static permittivity, with the ions free and the cell held: 9.83 in the plane of a and b and 8.18 along c, with a mean of 9.28. Of the 5.76 that the ions add to the mean, 2.28 comes from the vibration at 129 cm⁻¹ (kinetic energy 71% O and 27% Sr), 0.88 from that at 146 cm⁻¹ (47% Sr, 32% O and 21% W) and 0.61 from that at 135 cm⁻¹ (71% Sr and 26% W). The polar vibrations' mean frequency, weighted by what each adds and taken over inverse squares, is 159 cm⁻¹.", "Optical vibrations at Γ, without the longitudinal shift, run from 74 to 906 cm⁻¹, and number 33. The lowest one's kinetic energy is 80% W and 14% O, and the highest one's 100% O. With the field that a long polar wave brings, the polar vibrations reach 880 cm⁻¹ at most, so the highest frequency is still the 906 of one that isn't polar."]}, "run_times": {"this_calculation": ["Our DFT code, PBE+D3 DFPT Γ-point phonons, permittivity and Born charges with their ground state (12 atoms, 75 k-points): 46 s on 16 vCPUs (AMD EPYC)."]}}